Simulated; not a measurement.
{"formula": "HfZrO4", "space_group": "Cmmm", "property": "infrared spectrum", "method": {"name": "r²SCAN, from the harmonic vibrations at Γ and the Born charges", "program": "dft", "known_error": "In our tests of r²SCAN on 200 measured infrared and Raman lines of 41 crystals, half of the frequencies were within 1.6% and nine in ten within 7%, soft ones worst, but no intensity was compared with a measurement."}, "notes": ["By symmetry, the optical modes are 2Ag + 2B1g + B2g + B3g, seen in Raman spectra alone; and 3B1u + 3B2u + 3B3u, seen in infrared spectra alone.", "The lines are at their harmonic, transverse frequencies. Stability away from Γ wasn't calculated. Only some are described one by one, mostly the strongest. Intensities are areas, averaged over directions and for a mole of the formula as it's written. A relative one has the largest as 100, and is null where symmetry forbids the line. Brackets give the direction of the field that is absorbed. Only the main shares of the kinetic energy are given. A line with no motion named may still stretch bonds.", "The values leave out spin–orbit coupling.", "The remaining notes are on the crystal's structure and ground state.", "The gap in r²SCAN is typically 20 to 30% too narrow, by our tests."], "caution": "The crystal's structure or ground state is in some doubt; see the notes after the results.", "structure": {"cell": {"a": 6.856, "b": 6.871, "c": 3.239}, "sites": [["Hf", "2a", 0, 0, 0], ["Zr", "2c", 0.5, 0, 0.5], ["O", "4g", 0.3043, 0, 0], ["O", "4j", 0, 0.1935, 0.5]], "relaxed_in": "r²SCAN", "starting_structure": "a calculated one from the Materials Project"}, "values": {"infrared_active_lines": 9, "strongest_line_cm-1": 271, "its_intensity_km_per_mol": 3033, "total_intensity_km_per_mol": 8395, "highest_polar_longitudinal_frequency_cm-1": 742, "lines": [{"frequency_cm-1": 111, "symmetry": "B1u (∥ c)", "relative_intensity": 0, "raman_active": false, "kinetic_energy": "Zr 56%, Hf 39%"}, {"frequency_cm-1": 201, "symmetry": "B2u (∥ b)", "relative_intensity": 36, "raman_active": false, "kinetic_energy": "O 81%, Hf 18%"}, {"frequency_cm-1": 212, "symmetry": "B3u (∥ a)", "relative_intensity": 42, "raman_active": false, "kinetic_energy": "O 81%, Hf 17%"}, {"frequency_cm-1": 262, "symmetry": "B2u (∥ b)", "relative_intensity": 13, "raman_active": false, "kinetic_energy": "Zr 72%, Hf 24%"}, {"frequency_cm-1": 271, "symmetry": "B1u (∥ c)", "relative_intensity": 100, "raman_active": false, "kinetic_energy": "O 79%", "motion": "stretches Zr–O and Hf–O"}, {"frequency_cm-1": 439, "symmetry": "B2u (∥ b)", "relative_intensity": 41, "raman_active": false, "kinetic_energy": "O 96%", "motion": "stretches Hf–O and Zr–O"}, {"frequency_cm-1": 461, "symmetry": "B3u (∥ a)", "relative_intensity": 45, "raman_active": false, "kinetic_energy": "O 92%", "motion": "stretches Zr–O and Hf–O"}, {"frequency_cm-1": 789, "symmetry": "Ag", "relative_intensity": null, "raman_active": true, "kinetic_energy": "O 100%", "motion": "stretches Hf–O and Zr–O"}], "all_absorbing_lines_cm-1": [111, 201, 212, 259, 262, 271, 412, 439, 461], "their_relative_intensities": [0, 36, 42, 0, 13, 100, 0, 41, 45]}, "ground_state": {"method": "r²SCAN", "program": "dft", "energy_above_hull_meV_per_atom": 52, "magnetic_order": "none"}, "notes_on_the_results": {"notes": ["The Born charges, as means over directions and each element's atoms, are 5.65 for Hf, 5.70 for Zr and −2.84 for O.", "The remaining notes are on the crystal's structure and ground state.", "Another structure of this formula, one from the Materials Project in space group I4_1md, lies 15 meV per atom below the crystal."]}, "run_times": {"this_property": ["r²SCAN DFPT Γ-point phonons, permittivity and Born charges with their ground state (6 atoms, 128 k-points, 128-point k-mesh for the field's response in a reduced basis): 91 s on 4 vCPUs (AMD EPYC)."]}}